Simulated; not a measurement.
{"formula": "RhSbO4", "space_group": "Imma", "property": "Bader charges", "method": {"name": "r²SCAN, with Bader's analysis of the density", "program": "our DFT code", "known_error": "In our tests on over 100 crystals, our DFT code's and VASP's mean charges of an element differed by 0.01 e in the median, and by about 0.3 e at most, in perchlorates, where our DFT code's match a calculation with all the electrons."}, "notes": ["Sites are numbered by element in the order of the structure's list, and are given only where an element's atoms differ by 0.05 e or more.", "A Bader charge is not an oxidation state: in a salt it's usually smaller, and in an alloy it also counts how the atoms share the space.", "Our own script averages the atoms' charges, and gives any maximum of the density on a bond between two like atoms of a non-metal or metalloid to those atoms.", "The values leave out spin–orbit coupling.", "The remaining notes are on the crystal's structure and ground state.", "In our tests on compounds of Rh, Ir, Pd, Pt or Au with oxygen or a halogen, the gap in r²SCAN was typically 30 to 50% narrower than HSE06's, which may itself be too wide."], "caution": "The crystal's structure or ground state is in some doubt; see the notes after the results.", "values": {"mean_charges_e": {"Rh": 1.37, "Sb": 2.88, "O": -1.06}, "charges_of_unlike_sites_e": {"O1": -1.01, "O2": -1.12}, "mean_basin_volumes_Å3": {"Rh": 12.4, "Sb": 10.0, "O": 14.7}}, "structure": {"cell": {"a": 6.128, "b": 6.23, "c": 8.591}, "sites": [["Rh", "4c", 0.25, 0.25, 0.25], ["Sb", "4a", 0, 0, 0], ["O", "8h", 0, 0.0348, 0.23], ["O", "8i", 0.2193, 0.25, 0.0111]], "relaxed_in": "r²SCAN", "starting_structure": "a calculated one from the Alexandria database"}, "ground_state": {"method": "r²SCAN", "program": "our DFT code", "energy_above_hull_meV_per_atom": 146, "magnetic_order": "none"}, "notes_on_the_results": {"notes": ["The remaining notes are on the crystal's structure and ground state.", "The crystal lies 146 meV per atom above another structure of this formula, one from the Materials Project in space group I4_1md."]}, "run_times": {"this_property": ["Our DFT code, r²SCAN single point with Bader charges (12 atoms, 6×6×6 k-mesh): 27 s on 4 vCPUs (Intel Xeon)."]}}